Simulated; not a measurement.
{"formula": "Mg15In4Al", "space_group": "P4/mmm", "property": "plasma frequency and Fermi velocity", "method": {"name": "r²SCAN", "program": "The DFT code and BoltzTraP2 26.3.1", "known_error": "In our tests on 28 metals, its plasma frequencies missed the measured ones by 13% in the median and were mostly too high, most of all in the magnets Fe and FeSn, at 1.7 and 2.6 times the measured."}, "notes": ["BoltzTraP2 interpolated the bands from 16641 irreducible k-points. The sums over the Fermi surface are at 300 K, without spin–orbit coupling. The plasma frequency is Drude's, unscreened. All electrons are taken to have one mean free path λ, which isn't calculated. Correlations that make electrons heavier are left out."], "structure": {"cell": {"a": 4.44, "c": 22.216}, "sites": [["Mg", "1a", 0, 0, 0], ["Mg", "2e", 0, 0.5, 0.5], ["Mg", "2g", 0, 0, 0.1972], ["Mg", "2g", 0, 0, 0.3992], ["Mg", "4i", 0, 0.5, 0.0957], ["Mg", "4i", 0, 0.5, 0.2982], ["In", "2h", 0.5, 0.5, 0.1974], ["In", "2h", 0.5, 0.5, 0.3991], ["Al", "1c", 0.5, 0.5, 0]], "relaxed_in": "r²SCAN", "starting_structure": "a calculated one from the Alexandria database"}, "values": {"plasma_frequency_eV": 7.35, "rms_fermi_velocity_1e5_m_per_s": 10.9, "resistivity_times_mean_free_path_1e-16_ohm_m2": 10.3, "lowest_plasma_frequency_eV": 7.03, "highest_plasma_frequency_eV": 7.5, "resistivity_times_mean_free_path_along_best_axis_1e-16_ohm_m2": 9.93, "resistivity_times_mean_free_path_along_worst_axis_1e-16_ohm_m2": 11.2}, "ground_state": {"method": "r²SCAN", "program": "dft", "energy_above_hull_meV_per_atom": 7, "magnetic_order": "none"}, "notes_on_the_results": {"notes": ["The plasma frequency is 7.50 eV in the ab plane and 7.03 along c, with a root mean square of 7.35. On their own k-mesh, these sums have 0.38 states per eV and atom at the Fermi level.", "The resistivity times λ is 9.93 × 10⁻¹⁶ Ω m² in the ab plane and 11.2 along c, with a harmonic mean of 10.3."]}, "run_times": {"this_property": ["r²SCAN single point with band energies, 32 runs (20 atoms, 98 k-points): from 12 s (bands at 40 k-points) to 2.0 min (bands at 1,280 k-points) on 16 vCPUs, summing to 36 min.", "BoltzTraP2, band interpolation and Boltzmann transport, 6 runs (20 atoms): from 8 s (18 bands, 40 irreducible k-points) to 73 s (18 bands, 2,240 irreducible k-points) on 4 vCPUs (AMD EPYC), summing to 2.6 min.", "BoltzTraP2, band interpolation and Boltzmann transport, 2 runs (20 atoms, 18 bands): 3.4 min (6,045 irreducible k-points) and 26 min (16,641 irreducible k-points) on 32 vCPUs (AMD EPYC).", "Together these used 25 vCPU-hours."]}}